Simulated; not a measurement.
{"formula": "Sr2MgPtO6", "space_group": "R-3", "property": "phonon spectrum", "method": {"name": "harmonic phonons by finite displacements in r²SCAN", "program": "The DFT code for the forces and phonopy 4.13 for the interpolation, with our own scripts for the force constants and sums", "known_error": "In our tests on crystals that r²SCAN makes magnetic metals, the highest optical frequency at Γ, without any longitudinal shift, was typically 4% from the measured one and at worst 19% (12 crystals), but it gave a stable ferromagnet (hcp Co) a large imaginary mode in two programs."}, "notes": ["The force constants are from frozen waves at 4 distinct wavevectors, on a superlattice that is at least 11 Å across. The softest waves were calculated again with more k-points.", "The electrons are smeared by 0.15 eV, which weakens any anomaly that comes from the Fermi surface.", "The sums over the modes are given whether or not the crystal survives to each temperature, and leave out anharmonicity, thermal expansion, the electrons' part and the spins' part.", "The k-points can move a metal's low modes far: in our tests a denser mesh raised one by half in one metal, and made a large imaginary one real in another.", "The spectrum is that of this magnetic state, and weak moments that the real metal lacks could hide an instability.", "An instability that the Fermi surface causes between the calculated wavevectors could be missed, as could a weak one to a uniform strain.", "The Debye temperature is that of a Debye spectrum with the same mean frequency, and can lie far from the usual one, which rests on the sound waves.", "The dispersion's lines are in the reciprocal axes of the conventional cell, and run from Γ up to the wave that doubles the primitive cell. A point with * is interpolated, which is least sure for the lowest branches, and can make a real mode imaginary.", "Wavevectors q are in the reciprocal axes of the conventional cell.", "The values leave out spin–orbit coupling.", "The remaining notes are on the crystal's structure and ground state.", "Without a U, r²SCAN can turn an insulating oxide or halide with moments into a metal.", "The magnetic orders were compared without spin–orbit coupling, which is strong on Pt, and can change which is lowest.", "r²SCAN can give a metal moments that are too large, or that the real one lacks, and can choose the wrong order."], "caution": "Some of these results are doubtful; see the notes after them.", "structure": {"cell": {"a": 5.608, "c": 13.559}, "sites": [["Sr", "6c", 0, 0, 0.25], ["Mg", "3a", 0, 0, 0], ["Pt", "3b", 0, 0, 0.5], ["O", "18f", 0.0088, 0.4626, 0.2485]], "relaxed_in": "r²SCAN", "starting_structure": "a calculated one from the Open Quantum Materials Database"}, "values": {"has_imaginary_modes": false, "highest_frequency_cm-1": 740, "optical_frequencies_at_gamma_cm-1": [36, 36, 119, 125, 142, 142, 148, 148, 163, 274, 274, 309, 326, 327, 327, 356, 361, 369, 369, 386, 386, 575, 575, 645, 654, 654, 738], "frequencies_at_zone_boundary_cm-1": {"q = (0, 1/2, 1)": [42, 86, 98, 105, 106, 109, 126, 134, 144, 147, 210, 249, 278, 291, 302, 308, 316, 326, 329, 342, 377, 390, 412, 425, 553, 608, 648, 655, 661, 714], "q = (1/2, 0, 1/2)": [73, 76, 94, 104, 111, 115, 129, 138, 150, 154, 164, 212, 255, 300, 315, 317, 328, 329, 334, 345, 362, 369, 390, 422, 604, 607, 620, 630, 669, 739], "q = (0, 0, 3/2)": [89, 89, 98, 102, 102, 109, 152, 152, 158, 161, 161, 205, 292, 298, 298, 315, 318, 318, 359, 359, 370, 371, 371, 397, 607, 607, 624, 624, 663, 740]}, "dispersion_cm-1": {"(ζ, 0, 0)": {"ζ = 0": [0, 0, 0, 36, 36, 119, 125, 142, 142, 148, 148, 163, 274, 274, 309, 326, 327, 327, 356, 361, 369, 369, 386, 386, 575, 575, 645, 654, 654, 738], "ζ = 3/4*": [77, 83, 102, 109, 113, 115, 126, 147, 148, 153, 160, 210, 276, 299, 305, 316, 321, 329, 336, 356, 366, 370, 393, 412, 584, 606, 627, 651, 657, 735], "ζ = 3/2": [42, 86, 98, 105, 106, 109, 126, 134, 144, 147, 210, 249, 278, 291, 302, 308, 316, 326, 329, 342, 377, 390, 412, 425, 553, 608, 648, 655, 661, 714]}, "(ζ, ζ, 0)": {"ζ = 0": [0, 0, 0, 36, 36, 119, 125, 142, 142, 148, 148, 163, 274, 274, 309, 326, 327, 327, 356, 361, 369, 369, 386, 386, 575, 575, 645, 654, 654, 738], "ζ = 1/3*": [79, 92, 95, 104, 106, 110, 127, 137, 148, 159, 178, 229, 272, 291, 298, 318, 319, 333, 335, 352, 359, 370, 416, 423, 583, 593, 634, 658, 660, 726], "ζ = 1/2": [42, 86, 98, 105, 106, 109, 126, 134, 144, 147, 210, 249, 278, 291, 302, 308, 316, 326, 329, 342, 377, 390, 412, 425, 553, 608, 648, 655, 661, 714]}, "(0, 0, ζ)": {"ζ = 0": [0, 0, 0, 36, 36, 119, 125, 142, 142, 148, 148, 163, 274, 274, 309, 326, 327, 327, 356, 361, 369, 369, 386, 386, 575, 575, 645, 654, 654, 738], "ζ = 3/4*": [55, 55, 95, 97, 97, 111, 127, 144, 144, 150, 150, 182, 286, 286, 304, 325, 325, 334, 347, 359, 359, 382, 382, 382, 587, 587, 644, 644, 653, 739], "ζ = 3/2": [89, 89, 98, 102, 102, 109, 152, 152, 158, 161, 161, 205, 292, 298, 298, 315, 318, 318, 359, 359, 370, 371, 371, 397, 607, 607, 624, 624, 663, 740]}}, "density_of_states": {"bin_width_cm-1": 40, "percent_of_modes": [0, 4, 15, 14, 3, 3, 3, 11, 14, 7, 5, 0, 0, 0, 5, 4, 7, 0, 3]}, "mean_frequency_cm-1": 315, "mean_frequency_by_element_cm-1": {"Sr": 119, "Mg": 327, "Pt": 205, "O": 396}, "debye_temperature_of_the_mean_frequency_K": 604, "widest_gap_cm-1": 128, "branch_groups": [{"branches": 24, "range_cm-1": [0, 425], "kinetic_energy_percent": {"O": 51, "Sr": 25, "Mg": 12, "Pt": 12}}, {"branches": 2, "range_cm-1": [553, 612], "kinetic_energy_percent": {"O": 96}}, {"branches": 3, "range_cm-1": [620, 669], "kinetic_energy_percent": {"O": 95}}, {"branches": 1, "range_cm-1": [714, 740], "kinetic_energy_percent": {"O": 96}}], "zero_point_energy_meV_per_atom": 58.6, "vibrational_free_energy_meV_per_atom": {"50 K": 58, "100 K": 56, "200 K": 45, "298 K": 25, "600 K": -73, "1000 K": -258}, "vibrational_entropy_J_per_K_mol_atoms": {"50 K": 1.9, "100 K": 6.5, "200 K": 15.5, "298 K": 22.8, "600 K": 38.2, "1000 K": 50.5}, "isochoric_heat_capacity_J_per_K_mol_atoms": {"50 K": 4.1, "100 K": 9.5, "200 K": 16.6, "298 K": 20.0, "600 K": 23.4, "1000 K": 24.4}, "isochoric_specific_heat_at_298_K_J_per_g_K": 0.408, "mean_on_site_force_constant_N_per_m": {"Sr": 84, "Mg": 159, "Pt": 790, "O": 182}, "rms_displacement_along_one_axis_at_298_K_Å": {"Sr": 0.091, "Mg": 0.071, "Pt": 0.056, "O": 0.103}, "rms_displacement_along_one_axis_at_0_K_Å": {"Sr": 0.042, "Mg": 0.048, "Pt": 0.026, "O": 0.061}, "rms_displacement_by_axis_at_298_K_Å": {"Sr": {"c": 0.091, "perpendicular to c": 0.091}, "Mg": {"c": 0.069, "perpendicular to c": 0.072}, "Pt": {"c": 0.055, "perpendicular to c": 0.057}, "O": {"c": 0.108, "perpendicular to c": 0.1}}}, "ground_state": {"method": "r²SCAN", "program": "dft", "energy_above_hull_meV_per_atom": 0, "magnetic_order": "ferromagnetic", "kind_of_order_is_decided_in_this_method": false}, "notes_on_the_results": {"notes": ["The zone's boundary is listed only where a wave doubles the cell. The softest mode there has 62% of its kinetic energy on O and 38% on Sr. O moves furthest.", "It's calculated as a metal, without LO–TO splitting, so if the real crystal has a gap, the top of each band of modes may be too low.", "The forces are those of its calculated ferromagnetic order at 0 K.", "The remaining notes are on the crystal's structure and ground state.", "The magnetic order is undecided, since the lowest states are too close to rank with confidence.", "By the formula's charges, its Pt has four 5d electrons, and in an octahedron spin–orbit coupling usually leaves such an ion with no moment (J = 0). So the real crystal may well have no moments on Pt, and no order of them. In our tests K₂OsBr₆ and Ba₂YIrO₆ kept their moments even with the coupling, though both are really non-magnetic (Warzanowski et al., doi:10.1103/PhysRevB.108.125120, 2023; and Hammerath et al., arXiv:1707.06027, 2017)."]}, "run_times": {"this_property": ["r²SCAN single point, 70 runs (spin-polarised): from 11 s (10 atoms, 8×8×8 k-mesh) to 2.2 min (20 atoms, 648 k-points) on 16 vCPUs, summing to 75 min.", "phonopy, phonon spectrum and thermal properties from given force constants (10 atoms): 1 s on 4 vCPUs (AMD EPYC).", "phonopy, phonon density of states from given force constants (10 atoms): 1 s on 4 vCPUs (AMD EPYC).", "phonopy, phonon dispersion from given force constants (10 atoms): 1 s on 4 vCPUs (AMD EPYC).", "Together these used 20 vCPU-hours."]}}